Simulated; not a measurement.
{"formula": "Mg3Sn2O7", "space_group": "Cmc2_1", "property": "surface energy and band edges", "of": {"face": "(1 1 0)", "terminations": ["O, with Mg at 0.17 Å beneath it as cut", "O, with Sn at 0.13 Å, O at 0.26 Å and MgO at 0.54 Å beneath it as cut"]}, "method": {"name": "r²SCAN on a slab, with HSE06 for the band edges that are marked so", "program": "dft", "known_error": "In our tests on ten faces, ionisation energies were on average 0.4 eV off in HSE06 and 0.8 in r²SCAN, and up to 1.1 and 1.7 too low (MgO), and seven faces' affinities 0.3 and 0.4 eV off on average, and up to 0.9 and 1.2; the surface energy is untested."}, "notes": ["The band edges are the crystal's own, and leave out the face's states in the gap, which either side may hold.", "The cut parts a slightly buckled plane of atoms, and a face that ends in the whole plane can have very different values.", "The slab's two sides differ, so its energy and stress are their means, and any pair of numbers is in the order of the terminations.", "The slab is bare and stoichiometric. A learned potential (PET-OMat) chose its cut and starting positions, from which r²SCAN relaxed it, with its middle held. A reconstruction may have been missed.", "The values leave out spin–orbit coupling.", "The remaining notes are on the crystal's structure and ground state.", "The gap in r²SCAN is typically 20 to 30% too narrow, by our tests."], "caution": "Some of these results are doubtful; see the notes after them.", "structure": {"cell": {"a": 18.393, "b": 5.312, "c": 5.421}, "sites": [["Mg", "4a", 0, 0.2394, 0], ["Mg", "8b", 0.2002, 0.2651, 0.0958], ["Sn", "8b", 0.1054, 0.2523, 0.5374], ["O", "4a", 0, 0.1225, 0.625], ["O", "8b", 0.077, 0.411, 0.2026], ["O", "8b", 0.1371, 0.0691, 0.8491], ["O", "8b", 0.2075, 0.3806, 0.4626]], "relaxed_in": "r²SCAN", "starting_structure": "a calculated one from the Alexandria database", "slab": {"atoms": 96, "thickness_A": 20.4, "surface_cell": {"a": 5.42, "b": 9.57, "gamma": 90.0}}}, "values": {"mean_surface_energy_J_per_m2": 1.63, "ionisation_energy_eV": [7.3, 7.24], "electron_affinity_eV": [4.03, 3.96], "ionisation_energy_hse06_eV": [8.07, 7.97], "electron_affinity_hse06_eV": [3.83, 3.73], "filled_surface_states_above_valence_top_eV": 1.13, "empty_surface_states_below_conduction_bottom_eV": 0.25, "mean_tensile_surface_stress_averaged_over_directions_N_per_m": 0.3, "outer_atoms_move_out_from_slab_middle_A": [{"O": 0.47}, {"O": 0.12}]}, "ground_state": {"method": "r²SCAN", "program": "dft", "energy_above_hull_meV_per_atom": 70, "magnetic_order": "none"}, "notes_on_the_results": {"notes": ["Relaxing forms new Mg–O bonds of 1.98 Å in place of severed ones.", "It moves O atoms by up to 1.9 Å, so the values are of a face that has rearranged, and may no longer end as it was cut.", "Relaxed in a learned potential, the crystal itself gains a little by distorting, which may have lowered this surface energy by up to 0.10 J/m².", "The cut breaks 13.5 Mg–O (2.02 to 2.53 Å) and 9.6 Sn–O (2.07 to 2.11 Å) bonds per nm², besides 1.9 Mg–O (2.80 Å) contacts, for the two new faces together.", "Another cut of this face gives 1.66 J/m², as the mean of its two sides."]}, "run_times": {"this_property": ["The learned potential PET-OMat, first guess at the structure, which DFT may not use (24 atoms): 17 s on 4 vCPUs (AMD EPYC).", "The learned potential PET-OMat, screening and relaxations of candidate slabs, 4 runs (at most 128 atoms): from 1.7 min (1 face) to 9.2 min (14 faces) on 16 vCPUs, summing to 17 min.", "r²SCAN relaxation in a fixed cell (48 atoms, 12 k-points, cell with vacuum, 7 steps): 91 s on 4 vCPUs (Intel Xeon 6975P-C).", "r²SCAN single point, 4 runs: from 12 s (24 atoms, 48 k-points) to 2.5 min (24 atoms, 792 k-points) on 4 vCPUs, summing to 4.0 min.", "r²SCAN relaxation in a fixed cell, 5 runs (cell with vacuum): from 22 s (72 atoms, 12 k-points, 6 steps) to 76 s (96 atoms, 6 k-points, 8 steps) on 16 vCPUs, summing to 3.6 min.", "r²SCAN single point, 14 runs: from 9 s (72 atoms, 6 k-points, cell with vacuum) to 4.4 min (120 atoms, 55 k-points, cell with vacuum) on 16 vCPUs, summing to 16 min.", "r²SCAN single point, 3 runs: from 29 s (24 atoms, 80 k-points) to 39 s (48 atoms, 9 k-points, cell with vacuum) on 4 vCPUs (Intel Xeon), summing to 1.7 min.", "r²SCAN single point with band energies, 3 runs (cell with vacuum): from 64 s (72 atoms, 16 k-points, bands at 28 k-points) to 3.0 min (96 atoms, 12 k-points, bands at 22 k-points) on 16 vCPUs (Intel Xeon), summing to 6.0 min.", "r²SCAN single point with band energies (24 atoms, 36 k-points, bands at 1 k-point): 21 s on 4 vCPUs (Intel Xeon).", "HSE06 single point with band energies (24 atoms, 36 k-points, bands at 1 k-point): 40 s on 16 vCPUs (Intel Xeon).", "HSE06 single point with band energies (24 atoms, 36 k-points, bands at 1 k-point): 1.7 min on 16 vCPUs (Intel Xeon).", "HSE06 single point, 3 runs (cell with vacuum): from 93 s (48 atoms, 9 k-points) to 3.2 min (72 atoms, 6 k-points) on 16 vCPUs (Intel Xeon), summing to 7.1 min.", "Together these used 14 vCPU-hours.", "These runs were for 5 cuts of its faces together."]}}